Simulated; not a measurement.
{"formula": "MoS2", "space_group": "P6_3/mmc", "property": "point defect", "of": {"defect": "P on Mo's site"}, "method": {"name": "HSE06 supercell at one k-point, with the atoms relaxed from where r²SCAN+rVV10 left them after a search in PBEsol, and corrected for its size, with r²SCAN+rVV10's changes of energy in a larger supercell of 114 atoms", "program": "VASP 6.6.1, with our DFT code for the band gap and the permittivities, our DFT code for the step to the valence-band top and the gap's change on relaxing, and pydefect 0.10.1 for the correction", "known_error": "This sort of defect wasn't checked systematically, but donors' levels deeper than 0.1 eV were 0.3 eV from measured ones on average, and anion vacancies' 0.5 eV; those tests had no larger supercell and no relaxation in the hybrid. This method failed a later check on impurities of many sorts, though it would have passed without the cases in Ge. It missed 11 of 52 measured levels, and we allowed at most a fifth. With each missed one put at a band edge, it was off by 17% of the gap on average, and a guess of mid-gap by 24%. That leaves out 54 more, which it hadn't settled or hadn't been run for. Of the 33 in hosts other than Ge it missed 2, and was off by 9%, against that guess's 24%. Any check of this hybrid's levels against measurement, here or in the notes, used r²SCAN's step from the supercell's highest filled level to the valence-band top. None was repeated with the hybrid's own step, which is used here. That step is calculated in our DFT code, and is taken to be the same in VASP."}, "notes": ["Charges from +1 to −3 were calculated, in a supercell of 54 atoms whose images lie 9.5 Å apart. There, at one mean-value k-point, away from Γ, VASP relaxed 22 defect structures with PBEsol, and then, with r²SCAN+rVV10, the best at each charge that the defect held. A relaxation stops, often at its first step in the second functional, once it is predicted to gain under 4 meV more in the first or 8 meV in the second, and that gain is counted. One that runs out of steps may have up to 50 meV left. The size correction (after Kumagai and Oba) uses a static permittivity of 5.8 to 14.8 by axis.", "Only the nearest neighbours are listed, so longer bonds may be left out."], "caution": "The crystal's structure or ground state is in some doubt; see the notes after the results.", "values": {"host_band_gap_eV": 1.33, "stable_charges": [0, -1], "further_charges_may_be_stable": true, "transition_levels": [{"charges": "0/-1", "above_valence_band_eV": 0.4, "below_conduction_band_eV": 0.93}]}, "structure": {"cell": {"a": 3.173, "c": 12.435}, "sites": [["Mo", "2c", "1/3", "2/3", 0.25], ["S", "4f", "1/3", "2/3", 0.6249]], "relaxed_in": "r²SCAN+rVV10", "starting_structure": "a measured one from the Crystallography Open Database"}, "ground_state": {"method": "r²SCAN+rVV10", "program": "our DFT code", "energy_above_hull_meV_per_atom": 0, "magnetic_order": "none"}, "notes_on_the_results": {"notes": ["VASP then relaxed the perfect cell and five of the defect's structures in HSE06, on the same lattice but without dispersion forces. The perfect cell's atoms moved by up to 0.02 Å, which gained 0.19 eV, and the defect's structures were given the same moves beforehand. The valence-band top is the perfect cell's highest level, moved by HSE06's own step from its k-point to the true top. The gap of 1.33 eV is HSE06's by our DFT code on r²SCAN's structure, less the 0.14 eV by which relaxing narrowed it in the crystal's own cell. The step from the perfect cell's highest filled level to the valence-band top is 0.36 eV, by two HSE06 runs in our DFT code: the relaxed perfect supercell at its one k-point, and the crystal's own cell on a k-mesh, with its atoms given that part of the supercell's moves which keeps the crystal's symmetry. Having only one k-point shifts that level, usually downwards through the exact exchange, and counting the step from it cancels that error.", "With r²SCAN+rVV10, VASP also relaxed the states that are stable or nearly so in a larger supercell, of 114 atoms whose images lie 13.8 Å apart, and corrected them likewise. That changed their energies by +0.02 eV at +1, 0.00 eV at 0, −0.08 eV at −1 and −0.11 eV at −2. HSE06 wasn't run in that cell, and its energies at those charges are given the same changes.", "As the Fermi level rises through the gap, the defect's charge goes from 0 to −1. (0/−1) lies 0.40 eV above the valence-band top and 0.93 eV below the conduction-band bottom. No positive state was found to be stable in the gap (though the crossing (+1/0) lies only 0.28 eV inside the valence band).", "Counting from the valence-band top, the study from r²SCAN+rVV10's energies, in HSE06's gap of 1.47 eV on r²SCAN's structure, has (0/−1) at 0.47 eV.", "At a charge of 0, with one unpaired electron and 65% of the atoms' spin on two Mo, it has 5 S at 2.16 to 2.38 Å, where Mo had 6 S at 2.39 Å (of which 1 S is now 3.26 Å away), and lies 0.6 Å off the site. At a charge of −1, it has 4 S at 2.20 Å, where Mo had 6 S at 2.39 Å (of which 2 S are now 2.71 to 2.91 Å away), and lies 0.5 Å off the site.", "At a charge of −3 the run of a structure that isn't among the stable ones in r²SCAN didn't finish soundly, and is left out.", "The defect's own relaxation in HSE06 gained 0.01 eV at +1, 0.02 eV at 0, 0.03 eV at −1 and 0.01 eV at −2.", "No figures are given for its capture of an electron at a charge of 0, since the runs don't settle how much energy the atoms then give to phonons.", "The functionals r²SCAN+rVV10 and HSE06 agree that this defect can turn negative (an acceptor level), and that it is stable at a charge of 0 and −1. A level counts here however deep it is, and needn't dope the crystal. Further charges may be stable in HSE06. The one level that can be compared is (0/−1): r²SCAN+rVV10 and HSE06 put it 32% and 30% of the way up their gaps, and differ by 2% of the gap. These results aren't independent: the hybrid starts from r²SCAN+rVV10's structures and spins and tries no other charge, and r²SCAN+rVV10 takes HSE06's band edges. The defect wasn't calculated in DD-RSH-CAM.", "The remaining notes are on the crystal's structure and ground state.", "At its size, the gap in r²SCAN+rVV10 is typically 20 to 40% too narrow, by our tests, and can be under half the real one."]}, "run_times": {"this_property": ["Our DFT code, r²SCAN single point, 2 runs (6 atoms): 4 s (98 k-points) and 9 s (432 k-points) on 4 vCPUs (Intel Xeon).", "Our DFT code, r²SCAN single point with band energies, 4 runs (6 atoms): from 7 s (98 k-points, bands at 8 k-points) to 11 s (98 k-points, bands at 79 k-points) on 4 vCPUs (Intel Xeon), summing to 34 s.", "Our DFT code, HSE06 single point with band energies (6 atoms, 243 k-points, bands at 4 k-points): 47 s on 16 vCPUs (Intel Xeon).", "Our DFT code, r²SCAN DFPT Γ-point phonons, permittivity and Born charges with their ground state (6 atoms, 243 k-points, further k-points of its own for the field's response): 12 s on 16 vCPUs (Intel Xeon).", "pydefect, finite-size charge corrections, 30 runs: 2 to 4 s each on 4 vCPUs (AMD EPYC), summing to 77 s.", "Our DFT code, HSE06 single point of the perfect supercell for the step to the valence-band top (54 atoms, 1 k-point): 14 s on 16 vCPUs (Intel Xeon).", "Our DFT code, HSE06 single point with band edges, on the relaxed atoms, for the step to the valence-band top (6 atoms, 162 k-points): 8 s on 16 vCPUs (Intel Xeon).", "Our DFT code, HSE06 single point with band edges for the step to the valence-band top (6 atoms, 162 k-points): 7 s on 16 vCPUs (Intel Xeon).", "Its runs, timed or not, include those on the perfect crystal, and the semilocal search for the defect's structures."]}}